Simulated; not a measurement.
{"formula": "BaPd4In4", "space_group": "I4/m", "property": "Bader charges", "method": {"name": "r²SCAN, with Bader's analysis of the density", "program": "our DFT code", "known_error": "In our tests on over 100 crystals, our DFT code's and VASP's mean charges of an element differed by 0.01 e in the median, and by about 0.3 e at most, in perchlorates, where our DFT code's match a calculation with all the electrons."}, "notes": ["A Bader charge is not an oxidation state: in a salt it's usually smaller, and in an alloy it also counts how the atoms share the space.", "Our own script averages the atoms' charges, and gives any maximum of the density on a bond between two like atoms of a non-metal or metalloid to those atoms.", "Electrons between the atoms, as in an electride, count as an atom's unless the density has a maximum there."], "values": {"mean_charges_e": {"Ba": 1.41, "Pd": -0.78, "In": 0.42}, "mean_basin_volumes_Å3": {"Ba": 32.0, "Pd": 25.4, "In": 20.8}}, "structure": {"cell": {"a": 9.294, "c": 5.016}, "sites": [["Ba", "2a", 0, 0, 0], ["Pd", "8h", 0.1823, 0.3165, 0], ["In", "8h", 0.1235, 0.6067, 0]], "relaxed_in": "r²SCAN", "starting_structure": "a calculated one from the Alexandria database"}, "ground_state": {"method": "r²SCAN", "program": "our DFT code", "energy_above_hull_meV_per_atom": 101, "magnetic_order": "none"}, "notes_on_the_results": {"notes": ["The remaining notes are on the crystal's structure and ground state.", "The crystal's relaxation began in space group P4_2/n with 18 atoms in the primitive cell, and ended within 0.03 Å of the higher symmetry of space group I4/m."]}, "run_times": {"this_property": ["Our DFT code, r²SCAN single point with Bader charges (9 atoms, 500 k-points): 46 s on 4 vCPUs (Intel Xeon)."]}}